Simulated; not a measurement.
{"series": "Loss of I from PbIₙ as a radical, in the gas", "what_changes": "the number of ligands, n", "about": "These values are gathered from the members' own records, and the series may have further members that aren't given here. A pair of members is compared in the methods that have both. The methods disagree on it if two put it in opposite orders, each by more than any stated margin, and it's otherwise too close to tell if one is within that margin. Signs are counted likewise. A percentage is null where the mean size is within the margin. Agreement between methods doesn't show that they're right.", "quantities": [{"quantity": "the reaction's enthalpy at 298 K, in kJ/mol", "methods_and_checks": ["Single points, in Gaussian bases, on PBE0-D3(BJ) structures, with shared vibrational and spin–orbit terms. CCSD(T) is in a triple-zeta basis, with MP2's correction to quadruple zeta. A member may never have been made. The check that follows covers only the members that are marked as within it. On 36 measured main-group bond enthalpies (nearly all to H, halogens or alkyls, and none of them to Ga or In), ωB97M-V is off by a mean of 10 kJ/mol (3.1%), and passes the marks that were set beforehand."], "members": [{"member": "PbI4", "note": "It's within the check.", "ωB97M-V": 140.7, "PBE0-D3(BJ)": 145.8, "r²SCAN-D4": 135.5, "ωB97M(2)": 157.6, "CCSD(T)": 149.8}, {"member": "PbI3", "note": "It's within the check.", "ωB97M-V": 46.3, "PBE0-D3(BJ)": 69.9, "r²SCAN-D4": 74.7, "ωB97M(2)": 52.0, "CCSD(T)": 50.1}, {"member": "PbI2", "note": "It's within the check. PbI has a degenerate ground state, whose spin–orbit lowering (about 41 kJ/mol to first order) is treated only roughly, and may be missed in part or wholly. Every method shares that error.", "ωB97M-V": 200.6, "PBE0-D3(BJ)": 221.1, "r²SCAN-D4": 220.3, "ωB97M(2)": 216.1, "CCSD(T)": 214.3}], "agreement": {"margin": 4.0, "all methods": {"on_each_member's_sign": {"agree": 3, "disagree": 0}, "on_each_pair's_order": {"agree": 3, "disagree": 0}}, "PBE0-D3(BJ) against ωB97M-V": {"on_each_member's_sign": {"agree": 3, "disagree": 0}, "on_each_pair's_order": {"agree": 3, "disagree": 0}, "mean_difference": 16.4, "mean_absolute_difference_as_percent_of_the_mean_size": 12.7, "mean_absolute_difference_in_changes_between_members_as_percent_of_their_mean_size": 12.0}, "r²SCAN-D4 against ωB97M-V": {"on_each_member's_sign": {"agree": 3, "disagree": 0}, "on_each_pair's_order": {"agree": 3, "disagree": 0}, "mean_difference": 14.3, "mean_absolute_difference_as_percent_of_the_mean_size": 13.8, "mean_absolute_difference_in_changes_between_members_as_percent_of_their_mean_size": 21.8}, "ωB97M(2) against ωB97M-V": {"on_each_member's_sign": {"agree": 3, "disagree": 0}, "on_each_pair's_order": {"agree": 3, "disagree": 0}, "mean_difference": 12.7, "mean_absolute_difference_as_percent_of_the_mean_size": 9.8, "mean_absolute_difference_in_changes_between_members_as_percent_of_their_mean_size": 7.3}, "CCSD(T) against ωB97M-V": {"on_each_member's_sign": {"agree": 3, "disagree": 0}, "on_each_pair's_order": {"agree": 3, "disagree": 0}, "mean_difference": 8.87, "mean_absolute_difference_as_percent_of_the_mean_size": 6.9, "mean_absolute_difference_in_changes_between_members_as_percent_of_their_mean_size": 6.4}}}, {"quantity": "the length of the bond that breaks, in Å", "methods_and_checks": ["Relaxed in PBE0-D3(BJ), in the DFT code. On 33 measured gas-phase bond lengths, PBE0-D3(BJ) is off by a mean of 0.009 Å (0.5%), and passes the marks that were set beforehand."], "members": [{"member": "PbI4", "PBE0-D3(BJ)": 2.745}, {"member": "PbI3", "PBE0-D3(BJ)": 2.811}, {"member": "PbI2", "PBE0-D3(BJ)": 2.804}]}]}